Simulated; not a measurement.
{"formula": "InSbS3", "space_group": "Pnma", "property": "point defect", "of": {"defect": "Sn on Sb's site"}, "method": {"name": "HSE06 supercell at one k-point, with the atoms relaxed from where r²SCAN+rVV10 left them after a search in PBEsol, and corrected for its size, with r²SCAN+rVV10's changes of energy in a larger supercell of 120 atoms", "program": "VASP 6.6.1, with our DFT code for the band gap and the permittivities, and pydefect 0.10.1 for the correction", "known_error": "Twenty donors' levels were 0.13 eV from measured ones on average, but the eight deeper than 0.1 eV were 0.3 off and the worst 1.2; those tests had no larger supercell and no relaxation in the hybrid."}, "notes": ["Charges from +1 to −1 were calculated, in a supercell of 60 atoms whose images lie 10.1 Å apart. There, at one mean-value k-point, away from Γ, VASP relaxed twelve defect structures with PBEsol, and then, with r²SCAN+rVV10, the best at each charge that the defect held. A relaxation stops, often at its first step in the second functional, once it is predicted to gain under 4 meV more in the first or 8 meV in the second, and that gain is counted. One that runs out of steps may have up to 50 meV left. The size correction (after Kumagai and Oba) uses a static permittivity of 16 to 37 by axis.", "Only the nearest neighbours are listed, so longer bonds may be left out.", "The remaining notes are on the crystal's structure and ground state.", "The gap in r²SCAN+rVV10 is typically 20 to 30% too narrow, by our tests."], "caution": "Some of these results are doubtful; see the notes after them.", "structure": {"cell": {"a": 9.325, "b": 3.824, "c": 13.277}, "sites": [["In", "4c", 0.1526, 0.25, 0.0438], ["Sb", "4c", 0.0268, 0.25, 0.6505], ["S", "4c", 0.001, 0.25, 0.8833], ["S", "4c", 0.1587, 0.25, 0.484], ["S", "4c", 0.3094, 0.25, 0.2082]], "relaxed_in": "r²SCAN+rVV10", "starting_structure": "a calculated one from the Materials Project"}, "values": {"host_band_gap_eV": 2.15, "stable_charges": [1, -1], "further_charges_may_be_stable": true, "transition_levels": [{"charges": "+1/-1", "above_valence_band_eV": 0.85, "below_conduction_band_eV": 1.29}]}, "ground_state": {"method": "r²SCAN+rVV10", "program": "our DFT code", "energy_above_hull_meV_per_atom": 0, "magnetic_order": "none"}, "notes_on_the_results": {"notes": ["VASP then relaxed the perfect cell and four of the defect's structures in HSE06, on the same lattice but without dispersion forces. The perfect cell's atoms moved by up to 0.05 Å, which gained 0.19 eV, and the defect's structures were given the same moves beforehand. The valence-band top is the perfect cell's highest level, moved by r²SCAN's step from its k-point to the true top. The gap of 2.15 eV is HSE06's by our DFT code on r²SCAN's structure, plus the 0.01 eV by which relaxing widened it at the cell's k-point. These values leave out spin–orbit coupling, which narrows the ground state's gap by 0.03 eV.", "With r²SCAN+rVV10, VASP also relaxed the states that are stable or nearly so in a larger supercell, of 120 atoms whose images lie 14.8 Å apart, and corrected them likewise. That changed their energies by +0.04 eV at +1, −0.02 eV at 0 and −0.03 eV at −1. HSE06 wasn't run in that cell, and its energies at those charges are given the same changes.", "As the Fermi level rises through the gap, the defect's charge goes from +1 to −1. (+1/−1) lies 0.85 eV above the valence-band top and 1.29 eV below the conduction-band bottom. It takes more than one electron at once, but there the charge 0 lies 0.09 eV higher, so near that a negative U isn't shown.", "Counting from the valence-band top, the study from r²SCAN+rVV10's energies, in HSE06's gap of 2.14 eV on r²SCAN's structure, has (+1/−1) at 0.82 eV.", "At a charge of −1, it has 6 S at 2.66 to 3.13 Å, where Sb had 6 S at 2.48 to 3.15 Å. At a charge of +1, it has 5 S at 2.41 to 2.57 Å, where Sb had 3 S at 2.48 to 2.54 Å, and lies 0.8 Å off the site.", "The defect's own relaxation in HSE06 gained 0.04 eV at +1, 0.02 eV at 0 and 0.01 eV at −1.", "The following capture's numbers are only for information, and aren't settled, since one of its two states isn't counted as stable. At a charge of 0 the defect can capture an electron from the conduction-band bottom, which frees 1.38 eV. The atoms then move, by 4.3 amu^½ Å in mass-weighted distance, and give 0.54 eV to phonons, so the emission peaks at 0.84 eV. Of that relaxation, 0.13 eV is the correction for the cell's size, mostly for the ions' polarisation beyond it. The motion and its forces are only those within the cell. By the forces that set off that motion, the phonons' mean energy is 27 meV, and so the Huang–Rhys factor is 20. That makes the band 0.29 eV wide at half its height in the cold, and 0.41 eV at 300 K. The two states' parabolas cross 0.33 eV up, which is the classical barrier to capture without light. Any error in HSE06's gap passes into these energies. This capture is at the level (0/−1), 0.76 eV above the valence-band top and 1.38 eV below the conduction-band bottom. That isn't among the levels above, since the state at a charge of 0 misses being stable by 0.09 eV where it comes nearest. In that state, with one unpaired electron and 40% of the atoms' spin on one Sn, it has 5 S at 2.51 to 2.94 Å, where Sb had 5 S at 2.48 to 3.13 Å.", "The remaining notes are on the crystal's structure and ground state.", "Learned potentials relaxed some other structures of this formula and put them higher, and DFT didn't calculate them, so one may still be lower."]}, "run_times": {"this_property": ["Our DFT code, r²SCAN single point, 2 runs (20 atoms): 11 s (20 k-points) and 27 s (84 k-points) on 4 vCPUs (AMD EPYC).", "Our DFT code, r²SCAN single point with band energies, 2 runs (20 atoms, 20 k-points): 8 s (bands at 24 k-points) and 14 s (bands at 67 k-points) on 16 vCPUs (AMD EPYC).", "Our DFT code, r²SCAN single point with band energies (20 atoms, 48 k-points, bands at 4 k-points): 20 s on 4 vCPUs (AMD EPYC).", "Our DFT code, HSE06 single point with band energies (20 atoms, 24 k-points, bands at 7 k-points): 4.7 min on 16 vCPUs (AMD EPYC).", "Our DFT code, r²SCAN DFPT Γ-point phonons, permittivity and Born charges with their ground state (20 atoms, 36 k-points, further k-points of its own for the field's response): 95 s on 16 vCPUs (AMD EPYC).", "pydefect, finite-size charge corrections, 27 runs: 2 to 4 s each on 4 vCPUs, summing to 80 s.", "Its runs, timed or not, include those on the perfect crystal, and the semilocal search for the defect's structures."]}}